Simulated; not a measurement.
{"formula": "BiMn2InO6", "space_group": "R3", "property": "refractive index and optical absorption", "method": {"name": "r²SCAN+U by independent particles, moved to HSE06's gap, without excitons, local fields, phonons or spin–orbit coupling", "program": "dft", "known_error": "We have no test on magnets, and in our tests on 54 other crystals with direct gaps over 1.2 eV, it missed the refractive index measured below the gap by 3% on average."}, "notes": ["In a magnet one shift for all transitions is crude, and those within an ion's own shell, which colour many such crystals, are missing. If p, d or f levels of Bi form a band edge, spin–orbit coupling mixes them, which can brighten a weak or forbidden transition, though not one that parity forbids.", "HSE06 can hold up moments and open a false gap in a compound that is really a metal, as many with one d electron or a mixed valence are.", "The onsets share the error of HSE06's gap. In our tests on 44 magnetic insulators of 3d metals, HSE06 missed the measured gap, mostly an edge of absorption, by 0.7 eV on average, and was usually too wide.", "Coordinates of k are in the reciprocal axes of the conventional cell.", "The remaining notes are on the crystal's structure and ground state.", "In our tests on oxides of divalent Mn or Ni, the gap in r²SCAN with a U was mostly too narrow, by up to 1.8 eV.", "r²SCAN+U can choose the wrong magnetic order, or give one to a crystal that really has none."], "values": {"refractive_index_at_long_wavelengths": 3.0, "electronic_permittivity": 9.01, "refractive_index_at_589_nm": 2.11, "refractive_index_at_589_nm_by_polarisation": {"across c": 2.22, "along c": 1.89}, "birefringence_at_long_wavelengths": 0.045, "birefringence_at_589_nm": 0.328, "abbe_number": null, "onset_of_direct_absorption_at_1_per_μm_eV": 1.5, "onset_above_band_gap_eV": 0.4, "onset_of_direct_absorption_at_10_per_μm_eV": 1.56, "direct_absorption_at_589_nm_per_μm": 52, "efficiency_of_an_ideal_solar_cell_0.5_μm_thick_by_direct_absorption_percent": 21.2}, "structure": {"cell": {"a": 5.419, "c": 14.036}, "sites": [["Bi", "3a", 0, 0, 0], ["Mn", "3a", 0, 0, 0.2195], ["Mn", "3a", 0, 0, 0.7268], ["In", "3a", 0, 0, 0.512], ["O", "9b", 0.0605, 0.6931, 0.7964], ["O", "9b", 0.0883, 0.3343, 0.2911]], "relaxed_in": "r²SCAN+U (U = 1.7 eV on Mn)", "starting_structure": "a calculated one from the Alexandria database"}, "ground_state": {"method": "r²SCAN+U", "program": "dft", "energy_above_hull_meV_per_atom": 68, "magnetic_order": "ferromagnetic"}, "notes_on_the_results": {"notes": ["Every transition is moved up by 0.69 eV, which makes the least direct gap 1.50 eV, as in HSE06. The band gap in HSE06 is 1.10 eV, and without phonons nothing is absorbed between the two.", "The transition across r²SCAN+U's least direct gap, at a point near k = (0.47, 0.05, 0.48), is weak: its Kane energy 2|p|²/m is 0.43 eV, as a mean over polarisations (0.58 across c and 0.13 along c). The first transition at that point whose mean Kane energy is 1 eV or more lies 0.23 eV higher. But absorption is strong just above that gap, so the transition across the least direct gap doesn't describe the edge.", "The polarisations' onsets lie close together: their spread, from where one reaches 1 per μm to where all do, is 0.01 eV.", "Up to 8 eV, the mean ε₂, smoothed by 0.1 eV, has peaks of 16 at 1.9 eV and 6.8 at 6.4 eV.", "Light of 589 nm lies above the direct gap, so the index there is the real part of a complex one, which we haven't tested and which can change fast with the wavelength. The mean index doesn't rise from 656 nm to 486, where it is 3.61 and 1.85, so it has no Abbe number.", "Sunlight (AM1.5G) offers 44.2 mA/cm² above the band gap of 1.10 eV, of which a film 500 nm thick on a mirror, with no reflection at its front, absorbs 28.9 by direct transitions. With only the radiative loss of a perfect absorber with that gap, a film's efficiency would be 21.2%. With so indirect a gap a real film also absorbs with a phonon's help, as silicon does, and could be far more efficient."]}, "run_times": {"this_property": ["HSE06 single point with band energies (10 atoms, 4×4×4 k-mesh, bands at 2 k-points, spin-polarised): 31 s on 16 vCPUs (AMD EPYC).", "r²SCAN+U single point with independent-particle optics (10 atoms, 7×7×7 k-mesh, 89 bands, k·p interpolation between the k-points, spin-polarised): 88 s on 4 vCPUs (AMD EPYC).", "r²SCAN+U single point with independent-particle optics (10 atoms, 7×7×7 k-mesh, 1 k-point for the optics, 24 empty bands, spin-polarised): 65 s on 4 vCPUs (AMD EPYC).", "Together these used 18 vCPU-minutes."]}}